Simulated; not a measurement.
{"formula": "Ba2BeZrS5", "space_group": "Cmc2_1", "property": "spin–orbit splittings at the band edges", "method": {"name": "r²SCAN with spin–orbit coupling", "program": "dft", "known_error": "In our tests on 11 semiconductors with no atom heavier than tellurium, r²SCAN's split-off energies were typically 5% under the measured ones (in Carrier and Wei, arXiv:cond-mat/0403409), while its gaps are usually too narrow, and its spin splittings have had only one test against measurement (Sakano et al., arXiv:1205.3005)."}, "notes": ["The bands, and so the gap, were made self-consistent with spin–orbit coupling, with no atom moved.", "Coordinates of k are in the reciprocal axes of the conventional cell.", "The remaining notes are on the crystal's structure and ground state.", "The gap in r²SCAN+rVV10 is typically 20 to 30% too narrow, by our tests."], "structure": {"cell": {"a": 3.919, "b": 17.315, "c": 12.8}, "sites": [["Ba", "4a", 0, 0.1182, 0], ["Ba", "4a", 0, 0.1241, 0.3584], ["Be", "4a", 0, 0.4386, 0.2675], ["Zr", "4a", 0, 0.1939, 0.6668], ["S", "4a", 0, 0.0458, 0.6806], ["S", "4a", 0, 0.3035, 0.0345], ["S", "4a", 0, 0.3138, 0.3061], ["S", "4a", 0, 0.3373, 0.6783], ["S", "4a", 0, 0.4966, 0.4058]], "relaxed_in": "r²SCAN+rVV10", "starting_structure": "a calculated one from the Alexandria database"}, "values": {"r²SCAN_gap_without_the_coupling_eV": 1.25, "r²SCAN_gap_with_the_coupling_eV": 1.22, "valence_top_at": "Γ", "conduction_bottom_at": "zone-boundary point k = (0, 1, 0)", "valence_spin_splitting_meV": 0, "valence_spin_splitting_coefficient_α_eV_Å": 0.13, "conduction_spin_splitting_meV": 0, "conduction_spin_splitting_coefficient_α_eV_Å": "under 0.05"}, "ground_state": {"method": "r²SCAN+rVV10", "program": "dft", "energy_above_hull_meV_per_atom": 56, "magnetic_order": "none"}, "notes_on_the_results": {"notes": ["Without the coupling, the valence edge at Γ has three levels within 36 meV. With it, the second pair of levels there lies 45 meV lower than the first, and the third 105 meV lower. The closest fit to one threefold level has a split-off energy of 78 meV. That doesn't count as a value, since the fit misses one of the levels by 9.7 meV.", "Without the coupling, the conduction edge isn't a threefold level that lies clear of the other bands, so it gets no split-off energy.", "Spins at the valence edge: the band's two branches lie within 1 meV of each other. Near Γ they part by 2αk, with a linear coefficient α of 0.13 eV Å along [1 0 0], 0.07 along [0 1 0], and next to nothing at right angles to both. The spins turn the opposite way to k as k goes round the point, in Dresselhaus's pattern. Their component along any one axis makes up at most 84% of their squared length, with each direction of k weighted by its splitting squared. But the spin–orbit field that splits the branches keeps less to one axis than the spins do, since they follow it more fully along some axes than along others. The field's share, which is the largest α² over the sum of α² along α's three principal axes, is 80%, and counts as the overall share. Rashba's pattern makes up 13% of the spins' squared length, with the same weights.", "Spins at the conduction edge: the band's two branches lie within 1 meV of each other. Near the zone-boundary point k = (0, 1, 0) they have no splitting that is linear in k, or one with a coefficient under 0.05 eV Å. The fit gives about 0.022, which is too small to be resolved here."]}, "run_times": {"this_property": ["r²SCAN single point, 2 runs (18 atoms): 13 s (24 k-points) and 31 s (120 k-points) on 4 vCPUs (Intel Xeon).", "r²SCAN single point with band energies (18 atoms, 24 k-points, bands at 48 k-points): 14 s on 16 vCPUs (Intel Xeon).", "r²SCAN single point with band energies (18 atoms, 24 k-points, bands at 9 k-points): 23 s on 4 vCPUs (Intel Xeon).", "r²SCAN+SOC single point with band energies (18 atoms, 24 k-points, with a search for the band edges over many further k-points): 99 s on 16 vCPUs (Intel Xeon).", "Together these used 35 vCPU-minutes."]}}